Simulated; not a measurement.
{"formula": "LaMg4Zn2", "space_group": "P4_2/mnm", "property": "electric field gradients and quadrupole couplings", "method": {"name": "r²SCAN", "program": "dft", "known_error": "In our tests on 74 crystals, 83 quadrupole couplings of various elements lay typically 10% from the measured ones, and within 25% four times in five, though small ones can be far off."}, "notes": ["The gradients are for atoms at rest. Vzz is the tensor's principal value of largest size. A coupling is the size of eQVzz/h, for the isotope's tabulated quadrupole moment Q (Stone, IAEA, INDC(NDS)-0833, 2021)."], "caution": "Some of these results are doubtful; see the notes after them.", "values": {"sites": {"La": {"Vzz_1e21_V_per_m2": 0.95, "asymmetry": 0.58, "Vzz_axis": "at right angles to c (towards a neighbouring Zn)", "isotope": "139La", "quadrupole_coupling_size_MHz": 4.71, "highest_NQR_line_MHz": 0.975}, "Mg": {"Vzz_1e21_V_per_m2": 0.38, "asymmetry": 0.77, "isotope": "25Mg", "quadrupole_coupling_size_MHz": 1.83, "highest_NQR_line_MHz": 0.503}, "Zn": {"Vzz_1e21_V_per_m2": 1.97, "asymmetry": 0.42, "isotope": "67Zn", "quadrupole_coupling_size_MHz": 5.8, "highest_NQR_line_MHz": 1.69}}}, "structure": {"cell": {"a": 8.352, "c": 4.518}, "sites": [["La", "2a", 0, 0, 0], ["Mg", "8i", 0.1608, 0.5899, 0], ["Zn", "4f", 0.2864, 0.2864, 0]], "relaxed_in": "r²SCAN", "starting_structure": "a calculated one from the Alexandria database"}, "ground_state": {"method": "r²SCAN", "program": "dft", "energy_above_hull_meV_per_atom": 18, "magnetic_order": "none"}, "notes_on_the_results": {"notes": ["At La, a coarser mesh of k-points changes the gradient by 11%.", "At Mg and Zn, a coarser mesh of k-points may change the gradient by up to a quarter, or by 0.04 × 10²¹ V/m² where it is small.", "The remaining notes are on the crystal's structure and ground state.", "Another structure of this formula, one from Alexandria in space group Cmmm, lies 15 meV per atom below the crystal."]}, "run_times": {"this_property": ["r²SCAN single point with electric field gradients (14 atoms, 576 k-points): 17 s on 16 vCPUs (Intel Xeon).", "r²SCAN single point with electric field gradients (14 atoms, 300 k-points): 34 s on 4 vCPUs (Intel Xeon).", "Together these used 6.8 vCPU-minutes."]}}